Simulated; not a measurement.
{"fragment": "HI", "formula": "HI", "covered_by": "I*, 7 in the cell, or 5.6 a nm²", "face": "tetragonal MoSi₂(112)", "about": "Part of a network of reactions for the thermal atomic layer deposition of MoSi2 on itself. The slab was cut from the crystal at rev-vdW-DF2's lattice (a = 3.215, c = 7.867 Å), and is 8.3 Å thick, with its lowest 57% of atoms held and Si outermost. In rev-vdW-DF2 it had the lowest surface energy of 19 endings of 9 low-index faces that aren't polar, each in its smallest cell, at chemical potentials midway between those of the film's equilibria with its two neighbouring solids. In rev-vdW-DF2's tests of this slab with Cl, CO and an adatom, a finer k-mesh than the energies' moved an energy of adsorption by up to 0.02 eV (1.8%), a wider cell (where the site was the same) by 0.03 eV (2.3%), and more held layers by 0.09 eV (7.4%), where the percentages are of those energies' mean size. Its outer atoms shift off their symmetric places, in patterns that lie within 0.02 eV a cell of one another. The film is taken to be this form of the crystal, though it may grow in another, or be amorphous.", "method": "Plane-wave PAW DFT in our DFT code. rev-vdW-DF2 made the structures and vibrations, from starts that learned potentials proposed, and r²SCAN+rVV10, optB88-vdW and RPBE are single points on those structures. optB88-vdW is close kin to rev-vdW-DF2, so their agreement shows little. RPBE has no dispersion, so it binds large fragments too weakly, to the slab and to each other. A star marks what is adsorbed. Energies are electronic, with no zero-point energy unless they say so. PET-MAD ran with D3 dispersion. The slab is Mo24Si60, with its lowest 48 atoms held, in a cell of 1.24 nm² by 27.5 Å, with a dipole correction. Its k-mesh is 2×2 shifted for structures and 3×3 for energies, which are extrapolated from a Gaussian smearing of 0.2 eV. Each energy had a search for lower electronic states. rev-vdW-DF2's also tested for a magnet, and the other methods have spin only where it found one. In a bond or a structure the slab's atoms are marked (s) and the layer's (l), and z is from the slab's highest atom under the layer alone. Atoms count as bonded within 1.22 times the sum of their covalent radii plus 0.1 Å, and hollows of different stacking aren't told apart. Wavenumbers are with the slab held still, so by the reduced mass the stretch of a bond to one of its atoms is too low, by up to about half where that atom is much the lighter. The layer is held still too, so the stretch of a heavy atom's bond to one of its light atoms can be several times too low. The layer's copies are spectators, and whatever the equation names is added to them. Every structure has that same count, which stay whole on the slab but are arranged anew, and its energy is taken against the layer alone, as its own search arranged it, which needn't be the lowest way. What is added can squeeze the spectators into the rest of a small cell, which can cost more than on a wide face at this coverage. Only a metal atom that is added, bare or in a complex, may bond to spectators, and not if one of its ligands is their like. Any other bond to one counts as another species, and so as another step. Whether such a layer would form, or last at a process's temperature, isn't tested here.", "the_layer_alone_in_rev-vdW-DF2": {"copies_by_their_bonds": {"I to 1 Si": 6, "I to 1 Mo and 2 Si": 1}, "it_rebuilds_the_face": "It moves atoms of the slab by up to about 1.0 Å."}, "known_errors": ["Against 9 binding energies of H, O and small molecules on Ru, Rh and Ir, derived from measurements, the mean absolute error was 0.33 eV (29% of the mean size) in rev-vdW-DF2, 0.49 (43%) in r²SCAN+rVV10, 0.33 (29%) in optB88-vdW and 0.29 (25%) in RPBE. In rev-vdW-DF2, all of them were too strong. RPBE's error is mostly that of NH₃ and two alkanes, which it binds too weakly or not at all. In rev-vdW-DF2, 7 differences between them of over 0.2 eV (0.61 on average) were 25% off, and 100% had the right sign. So rev-vdW-DF2 missed our pass mark (0.2 eV and 25%, with differences under 50% off and 85% right in sign). Trends between faces are barely tested. No measured case had a halogen, a precursor or a large ligand, or was on Mo or a compound.", "That check is of clean faces. Among spectators only two values were checked, water's binding among O on Ru and CO's barrier to burning among O on Rh (with 0.44 of a layer, against the measured 0.5), and the mean absolute error was 0.18 eV (20% of the mean size) in rev-vdW-DF2, 0.33 (37%) in r²SCAN+rVV10, 0.18 (21%) in optB88-vdW and 0.27 (30%) in RPBE. These are too few for a pass.", "A lower arrangement may exist. A fragment that is no step's reactant has seldom had such a start.", "Of 161 random states and tops on covered faces, a search twice as long from another seed found one lower by over 0.1 eV for 29 (18%), by 1.12 eV at most, and only a higher one for 25. It found one for 1 of the 2 that had none.", "In 14 random cases with no spin in the narrower cells, VASP's r²SCAN+rVV10 gave the saddles' heights over their two ends within 0.008 eV of this program's on average (1.0% of their mean size), and 0.04 eV at worst."], "search": "The learned potential PET-MAD relaxed 124 starts, and then 64 changes to the lowest. One more had DFT's state on the clean face, held while the spectators settled. Some were set aside, as it broke up (14 starts); one of the slab's atoms left its site (12 starts); it bonded to a spectator (8 starts); a spectator rose out of contact with the slab (1 start). Another learned potential relaxed the lowest again. DFT relaxed 6 of the proposed structures.", "reaction": "HI(g) → HI*", "its_energy_eV": {"covered": {"rev-vdW-DF2": -0.23, "r²SCAN+rVV10": -0.26, "optB88-vdW": -0.3, "RPBE": 0.09, "range": "0.39 eV, 177% of their mean size (0.07 eV without RPBE)", "signs": "differ, but only by RPBE's"}, "clean": {"rev-vdW-DF2": -0.33, "r²SCAN+rVV10": -0.34, "optB88-vdW": -0.37, "RPBE": 0.06}}, "rise_from_the_clean_face_eV": {"rev-vdW-DF2": 0.1, "r²SCAN+rVV10": 0.08, "optB88-vdW": 0.08, "RPBE": 0.03, "range": "0.07 eV, of values near zero (0.02 eV without RPBE)", "signs": "too near zero to tell"}, "in_rev-vdW-DF2": {"bonded": "it lies clear of the slab", "bonded_on_the_clean_face": "no bond to the slab", "bonds_to_the_slab_Å": "none, and the nearest contact is 4.53 Å", "own_bonds_Å": {"I1–H2": 1.64}, "bader_charge_e": -0.02, "bader_charges_e": {"I1": 0.01, "H2": -0.04}, "work_function_eV": {"the_layer_alone": 5.22, "with_it": 5.34}, "wavenumbers_cm-1": "17 22 27 170 218 2086", "to_the_nearest_spectators_Å": ["H2–I(l) 2.83", "I1–I(l) 4.22", "I1–I(l) 4.34"], "structure_Å": "I1 0.00 0.00 4.87; H2 0.24 0.97 3.58; I(l) 0.73 3.41 2.23; I(l) -3.16 1.00 2.27; I(l) 2.00 -2.91 2.36"}, "doubts": ["Some of these results are doubtful; see the notes after them."], "notes_on_the_results": {"doubts": ["HI*, with the layer, moves an atom of the slab by about 0.99 Å, so it doesn't simply lie on the face as that was cut.", "In rev-vdW-DF2 4 of 5 starts of HI* on the clean face didn't stay as they were. The lowest of those became H* + I*, 1.69 eV below the given state, which may be short-lived."]}, "run_times": ["a search for a fragment's layers with the learned potential PET-MAD (102 atoms): 2,400 s on 16 vCPUs (AMD EPYC).", "anneals by molecular dynamics, and relaxations with a learned potential, and not DFT (91 atoms): 99 s on one shared H100.", "relaxations with a learned potential, and not DFT, 2 runs (91 to 93 atoms): 2 s each on one shared H100.", "rev-vdW-DF2 relaxation of a slab in our DFT code, 11 runs (91 to 93 atoms): 80 to 612 s each on 16 vCPUs (AMD EPYC, Intel Xeon).", "rev-vdW-DF2 single point on a slab in our DFT code, with a search for lower electronic states, 4 runs (91 to 93 atoms): 32 to 655 s each on 16 vCPUs (AMD EPYC, Intel Xeon).", "a search for a fragment's poses with the learned potential PET-MAD (86 atoms): 153 s on 16 vCPUs (AMD EPYC).", "a search for a fragment's poses among spectators with the learned potential PET-MAD (93 atoms): 419 s on 16 vCPUs (AMD EPYC).", "a search for spectators' places around a held fragment with the learned potential PET-MAD (93 atoms): 238 s on 16 vCPUs (AMD EPYC).", "r²SCAN+rVV10 single point on a slab in our DFT code, with a search for lower electronic states, 2 runs (91 to 93 atoms): 145 to 152 s each on 16 vCPUs (AMD EPYC).", "optB88-vdW single point on a slab in our DFT code, with a search for lower electronic states, 2 runs (91 to 93 atoms): 70 s each on 16 vCPUs (AMD EPYC, Intel Xeon).", "RPBE single point on a slab in our DFT code, with a search for lower electronic states, 2 runs (91 to 93 atoms): 32 to 124 s each on 16 vCPUs (AMD EPYC, Intel Xeon).", "rev-vdW-DF2 force constants of an adsorbate by finite differences in our DFT code (93 atoms): 211 s on 16 vCPUs (Intel Xeon)."]}